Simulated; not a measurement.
{"formula": "Cs3LaPu2S6", "space_group": "C2/m", "property": "relaxed structure and formation energy", "method": {"name": "r²SCAN+rVV10", "program": "dft", "known_error": "On compounds of Pa to Cm in our tests, with or without rVV10, it missed over 50 measured formation enthalpies by 0.07 to 0.08 eV per atom and 147 volumes by 2.2% on average."}, "notes": ["A learned potential took the relaxation's first steps, and DFT finished it. No distortion of lower symmetry was looked for, except any that an order of spins or orbitals brings, so the crystal may be unstable against one.", "The values with spin–orbit coupling rest on a further run, with no atom moved and the spins started along c. All the others leave it out. With Pa to Cm we haven't tested the coupling's effect on the formation energy against measurement, and it can differ much between functionals and between programs.", "The hull is built from a list of measured and predicted phases of these elements, in the same method. Most of those were relaxed by a learned potential and then loosely by DFT, which in a few left the potential's cell as it was.", "In our tests the cohesive energies of Th to Cm missed by up to 1 eV per atom.", "The density takes Pu's mass number as 244.", "A label such as Cs1 counts that element's sites, in the structure's order.", "Our list of phases has no other structure of this formula, so none was compared.", "A partly filled 5f shell has several states in r²SCAN, and a calculation can end in one that is up to 0.1 eV per atom above the lowest, with another gap and another ranking of the magnetic orders.", "The moments on plutonium are the spins alone, without the orbital moment, which opposes the spin and is usually as large or larger. The real moments on plutonium, and their order, may be quite different, or they may vanish. With five 5f electrons plutonium's real moment is about 1 μB at most, and with six it is zero, so a larger spin here doesn't mean a larger real moment.", "Plutonium has no stable isotope, so this crystal is radioactive.", "r²SCAN+rVV10 can choose the wrong magnetic order, or give one to a crystal that really has none."], "caution": "Some of these results are doubtful; see the notes after them.", "structure": {"cell": {"a": 7.337, "b": 12.626, "c": 8.369, "beta": 107}, "sites": [["Cs", "2a", 0, 0, 0], ["Cs", "4g", 0, 0.3351, 0], ["La", "2d", 0, 0.5, 0.5], ["Pu", "4h", 0, 0.1668, 0.5], ["S", "4i", 0.2211, 0, 0.6849], ["S", "8j", 0.2324, 0.3294, 0.6862]], "relaxed_in": "r²SCAN+rVV10", "before_relaxation": {"source": "a calculated one from the Alexandria database", "space_group": "C2/m", "cell": {"a": 7.332, "b": 12.697, "c": 8.411, "beta": 106.89}, "sites": [["Cs", "2a", 0, 0, 0], ["Cs", "4g", 0, 0.3349, 0], ["La", "2d", 0, 0.5, 0.5], ["Pu", "4h", 0, 0.1668, 0.5], ["S", "4i", 0.2164, 0, 0.6815], ["S", "8j", 0.2328, 0.328, 0.6823]]}}, "values": {"formation_energy_eV_per_atom": -2.032, "energy_above_hull_meV_per_atom": 3, "cohesive_energy_eV_per_atom": 4.73, "band_gap_eV": 0.75, "gap_is_direct": true, "least_direct_gap_eV": 0.75, "density_g_per_cm3": 5.46, "volume_Å3_per_atom": 30.89, "magnetic_order": "ferromagnetic", "kind_of_order_is_decided_in_this_method": false, "net_moment_μB_per_formula_unit": 10.0, "formation_energy_with_spin_orbit_eV_per_atom": -2.02, "band_gap_with_spin_orbit_eV": 0.68, "dimensions_of_bonding": 3, "is_polar": false, "nearest_neighbours_Å": {"Pu–S": 2.83, "La–S": 2.9, "Cs–S": 3.47}, "neighbours": {"Cs1": "6 S (2 at 3.48 and 4 at 3.52 Å)", "Cs2": "6 S (2 at 3.47, 2 at 3.51 and 2 at 3.53 Å)", "La": "6 S at 2.90 Å [LaS₆ octahedron, angles 84 to 96°]", "Pu": "6 S (4 at 2.83 and 2 at 2.84 Å) [PuS₆ octahedron, angles 84 to 95°]", "S1": "2 Pu at 2.83 Å, 1 La at 2.90 Å and 3 Cs (1 at 3.48 and 2 at 3.51 Å)", "S2": "2 Pu at 2.83 and 2.84 Å, 1 La at 2.90 Å and 3 Cs (1 at 3.47, 1 at 3.52 and 1 at 3.53 Å)"}, "lowest_mixture_of_other_formulas": [{"formula": "CsPuS2", "space_group": "P6_3/mmc", "share_of_atoms": 0.667, "formation_energy_eV_per_atom": -1.956, "structure_is_from": "Alexandria"}, {"formula": "CsLaS2", "space_group": "R-3m", "share_of_atoms": 0.333, "formation_energy_eV_per_atom": -2.194, "structure_is_from": "the Materials Project"}], "energy_above_that_mixture_meV_per_atom": 3}, "notes_on_the_results": {"notes": ["Through its 6 S, La shares edges with 6 Pu. Through its 6 S, Pu shares edges with 3 La and 3 Pu. That count leaves out Cs.", "The formation energy is relative to bcc Cs, double hcp La, distorted δ-Pu (not its usual form, antiferromagnetic in r²SCAN+rVV10, unlike the real metal) and orthorhombic S₈.", "The magnetic order is undecided, since the lowest states are too close to rank with confidence.", "The gap depends on the order: in r²SCAN+rVV10 and on the same k-points, another state, with opposed spins and no net moment, has a gap that is 0.18 eV wider.", "The band gap is direct, at Γ. Both edges of the gap belong to the majority spin. r²SCAN puts the filled 5f levels of plutonium too high and the empty ones too low, so the real gap may be much wider than r²SCAN's."]}, "run_times": {"relaxation_and_ground_state": ["The learned potential PET-OMat, first guess at the structure, which DFT may not use (12 atoms): 10 s on 4 vCPUs (AMD EPYC).", "r²SCAN+rVV10 single point (12 atoms, 24 k-points, spin-polarised): 2.7 min on 4 vCPUs (Intel Xeon).", "r²SCAN+rVV10 single point, 16 runs (spin-polarised): from 30 s (12 atoms, 48 k-points, light settings) to 2.3 min (24 atoms, 32 k-points, light settings) on 16 vCPUs, summing to 19 min.", "r²SCAN+rVV10 relaxation, 2 runs (spin-polarised, 5 steps): 1.9 min (24 atoms, 30 k-points) and 3.8 min (12 atoms, 63 k-points) on 16 vCPUs.", "r²SCAN+rVV10 single point with band energies, 3 runs (12 atoms, spin-polarised): from 58 s (32 k-points, bands at 13 k-points) to 79 s (120 k-points, bands at 5 k-points) on 16 vCPUs, summing to 3.3 min.", "r²SCAN+rVV10+SOC single point with band energies (12 atoms, 32 k-points, bands at 13 k-points): 4.7 min on 16 vCPUs (Intel Xeon).", "Together these used 9.0 vCPU-hours."]}}